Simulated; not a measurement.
{"formula": "CuF2", "space_group": "P2_1/c", "property": "relaxed structure and ground state", "method": {"name": "B3LYP", "program": "dft", "in_general": "The crystal is relaxed with density functional theory in a plane-wave PAW code, using B3LYP, a hybrid functional that was fitted to molecules, with a fifth of exact exchange, with spin. DFT starts from a learned potential's guess (PET-MAD or PET-OMat) where that lies near the starting structure, and from the starting structure too where the guess goes far. A few collinear magnetic orders are tried wherever a moment survives, and the relaxation keeps the starting symmetry unless such an order lowers it. All this is at 0 K, for perfectly ordered crystals, without zero-point energy, spin–orbit coupling, a Hubbard U or long-range dispersion forces. Here r²SCAN relaxes each crystal first and searches its magnetic orders. B3LYP then relaxes it again on a coarser k-mesh, and its energy is corrected to the usual mesh by the change that r²SCAN shows between the two. In HSE06, where we tested it, that leaves an error of about 2 meV per atom in an insulator, and up to 20 in a metal. Where both functionals give a crystal no moments and a gap of over 0.15 eV, and r²SCAN shows that the coarser mesh displaces its structure, that is corrected in the same way."}, "values": {"volume_Å3_per_atom": 12.16, "density_g_per_cm3": 4.62, "formation_energy_eV_per_atom": -1.922, "band_gap_eV": 4.53, "least_direct_gap_eV": 4.66, "magnetic_order": "antiferromagnetic", "net_spin_moment_μB_per_formula_unit": 0.0, "largest_atomic_spin_moment_μB": 0.8}, "structure": {"cell": {"a": 3.416, "b": 4.6, "c": 5.357, "beta": 119.91}, "sites": [["Cu", "2a", 0, 0, 0], ["F", "4e", 0.2398, 0.2038, 0.7917]], "relaxed_in": "B3LYP", "starting_structure": "a measured one from the Crystallography Open Database", "before_relaxation": {"space_group": "P2_1/c", "cell": {"a": 3.309, "b": 4.569, "c": 5.362, "beta": 121.11}, "sites": [["Cu", "2a", 0, 0, 0], ["F", "4e", 0.2558, 0.2032, 0.7951]]}}, "measured": ["Measured at an unlisted temperature: a = 3.309 Å, b = 4.569 Å, c = 5.362 Å and β = 121.11° (Fischer et al., Journal of Physics and Chemistry of Solids 35, 1683, 1974; COD 1533167). The relaxed volume is 5.1% larger. In the measured cell, the relaxed fractional coordinates put every atom within 0.05 Å of its measured place."], "notes_on_the_results": {"notes": ["Relaxed CuF₂: space group P2_1/c, 6 atoms in the primitive cell, 12.16 Å³ per atom, 4.62 g/cm³", "Neighbours: Cu has 6 F (2 at 1.92, 2 at 1.93 and 2 at 2.44 Å) [CuF₆ octahedron, uneven bonds, angles 78 to 102°]. F has 3 Cu (1 at 1.92, 1 at 1.93 and 1 at 2.44 Å, the nearest two 133° apart). The shortest Cu–Cu distance is 3.42 Å.", "The strongest bonds, judged by their lengths, form layers, but the longer bonds between those, of which the shortest is Cu–F at 2.44 Å, add up to enough for the network to count as three-dimensional. They wouldn't if all were about 0.1 Å longer, so calling it three-dimensional says little about how firmly the layers hold.", "Formation energy: −1.922 eV per atom, from fcc Cu (space group Fm-3m) and F₂ molecules.", "Magnetism: antiferromagnetic, with no net moment. Spins are opposed in all of the Cu–Cu pairs at 3.42 Å and in all at 3.53 Å. The spins form alternating (1 0 −2) layers, 2.5 Å apart. The moments within atomic spheres, whose radii are about 0.4 of each atom's shortest bond and so grow with it, are Cu ±0.80 μB. r²SCAN searched the magnetic orders from 11 collinear starts, and its best with opposed spins was then relaxed in B3LYP, as were parallel spins. In B3LYP it lies 22 meV per Cu below them. In r²SCAN itself, the best order with opposed spins lies 27 meV per Cu below parallel spins.", "r²SCAN had relaxed the crystal to 11.48 Å³ per atom.", "Band gap (B3LYP): 4.53 eV, indirect. The least direct gap is 4.66 eV. That is in the zone of the magnetic cell, which is twice as large as the crystal's primitive cell and folds its bands. On this structure r²SCAN's gap is 1.48 eV, and its least direct gap is 1.65 eV."]}, "run_times": {"this_calculation": ["r²SCAN single point, 20 runs: from 5 s (6 atoms, 160 k-points, light settings) to 19 s (12 atoms, 80 k-points, spin-polarised, light settings) on 4 vCPUs, summing to 3.5 min.", "r²SCAN single point, 2 runs (12 atoms, spin-polarised): 5 s (96 k-points, light settings) and 10 s (240 k-points) on 16 vCPUs (Intel Xeon).", "r²SCAN relaxation, 4 runs (spin-polarised): from 7 s (12 atoms, 294 k-points, 2 steps) to 13 s (12 atoms, 72 k-points, 5 steps) on 16 vCPUs (Intel Xeon), summing to 42 s.", "B3LYP single point, 2 runs (spin-polarised): 14 s (6 atoms, 96 k-points) and 26 s (12 atoms, 48 k-points) on 16 vCPUs (AMD EPYC).", "PBEsol+U single point, 4 runs (spin-polarised): from 3 s (6 atoms, 40 k-points) to 5 s (12 atoms, 24 k-points) on 4 vCPUs (AMD EPYC), summing to 16 s.", "PBEsol+U search for the lowest filling of the orbitals, 2 runs (spin-polarised, light settings): 8 s (12 atoms, 24 k-points) and 9 s (6 atoms, 40 k-points) on 4 vCPUs (AMD EPYC).", "B3LYP single point, 2 runs (spin-polarised): 53 s (12 atoms, 48 k-points) and 70 s (6 atoms, 96 k-points) on 16 vCPUs.", "B3LYP relaxation, 2 runs (spin-polarised): 44 s (6 atoms, 96 k-points, 7 steps) and 95 s (12 atoms, 48 k-points, 9 steps) on 16 vCPUs (AMD EPYC).", "r²SCAN single point with band energies, 2 runs (12 atoms, 240 k-points, spin-polarised): 5 s (bands at 14 k-points) and 11 s (bands at 145 k-points) on 16 vCPUs (AMD EPYC).", "B3LYP single point with band energies (12 atoms, 48 k-points, bands at 2 k-points, spin-polarised): 48 s on 16 vCPUs (Intel Xeon).", "Together these used 2.1 vCPU-hours."]}}